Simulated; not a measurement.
{"subject": "Diffusion of one Ti adatom on Ru(10-10)", "series": ["Adatoms on Ru(10-10), in which the adatom changes", "Ti adatoms on metals' hcp (10-10) faces, in which the substrate's metal changes"], "substrate": "The cell has Ru₆₄ and one adatom, in 10.76 × 8.49 Å at 90°, and is 23.3 Å high. It was cut from the hcp crystal (a = 2.691 Å in PBEsol, and r²SCAN+rVV10's c/a of 1.577), with close-packed rows along x, and its lowest 24 atoms are held. The clean slab was relaxed in each semilocal method, also from one random shake, which found nothing lower by over 0.02 eV. No other reconstruction was tried, whatever the real face does.", "method": {"PBEsol": "Plane-wave PAW in the DFT code, with a cutoff of 420 eV (the middle of a smooth one), 3 × 4 k-points shifted off Γ, Gaussian smearing of 0.15 eV extrapolated to zero, and a dipole correction. Sites and saddles were run without spin, unless a test of each found a lower magnetic state. Each site and saddle is converged to 0.03 eV/Å on DFT's own forces, and each saddle's DFT curvature along its path is negative or nearly zero, unless a doubt says otherwise. Forces had an SCF tolerance of 1e-6 eV an atom, which is looser than the default. Each energy had the default, and the program's search for lower electronic states. In a magnetic slab that search keeps the order of the slab's moments.", "r²SCAN+rVV10": "Converged in the same way at its own lattice constant (+0.2%), with a cutoff of 450 eV. Its points began at PBEsol's, and it had no search of its own for other sites or paths.", "RPBE": "Converged in the same way at its own lattice constant (+1.6%), with a cutoff of 420 eV. Its points began at PBEsol's, and it had no search of its own for other sites or paths.", "search": "The learned potential PET-MAD-S v1.6.0 and then PET-OMAD-S v1.0.0, corrected to this case's 23 PBEsol points, proposed the structures. From 10 unlike places it found 3 sites and traced 3 paths between sites, and 5 exchanges with one surface atom, of which DFT followed the lowest if it came within about 0.6 eV of the hops. Every energy here is DFT's, but which sites a saddle joins, and the stability of each point in other directions, rest on that corrected potential. An exchange that DFT didn't follow can still end far below the adatom's lowest site.", "left_out": "The energies have no zero-point or thermal part, and no spin–orbit coupling. The cell is neutral, and the surface has no defects but those named."}, "known_errors": ["Against 87 measured barriers on flat faces, mostly of metals, r²SCAN+rVV10's median error is 26% (0.08 eV), more often too high than too low, which misses our mark of 20%. Between cases that share an adatom or a substrate and differ by over 0.1 eV, it has the right order in 169 of 186 pairs, with a mean error of 47% of the mean difference. The measurements have errors too, and those of different laboratories sometimes differ severalfold. On the 67 that all three have, the median errors are 25% in r²SCAN+rVV10, 26% in PBEsol and 19% in RPBE.", "Against 26 measured adsorption energies of metal atoms, nearly all on metals, r²SCAN+rVV10's median error is 26% (0.53 eV; always guessing the measured median gives 15%), and it binds too strongly in 21. That misses our mark of 10%.", "A harder search from other starts, begun on another potential, was made for 24 random cases of this sort. It changed none of 31 barriers by over 0.03 eV, and 2 more had a value in only one of the searches. Rearranged structures are only met by chance, and it met one over 0.1 eV below the usual search's lowest in 1 of those cases. In one its lowest site was 1.6 eV (20%) higher.", "In 15 random cases on flat metals, two more layers with a finer k-mesh and more vacuum changed barriers by a mean of 0.01 eV (2% of their mean size) and at most 0.03 eV, and adsorption energies by a mean of 0.04 eV (1% or less of their mean size) and at most 0.14 eV. In 1 case the larger cell gave no barrier. In one more the two cells' lowest sites were unlike structures, 2.8 eV apart.", "In 11 random cases on flat metals, a wider cell changed barriers by a mean of 0.01 eV (3% of their mean size) and at most 0.07 eV, and adsorption energies by a mean of 0.04 eV (1% of their mean size) and at most 0.11 eV. In one more the two cells' lowest sites were unlike structures, 1.1 eV apart."], "meanings": "An adsorption energy is from the clean slab and the free atom, and is negative where the atom binds. A barrier for hopping is the highest saddle on the lowest route that was found from the adatom's lowest site to a copy of it, less that site's energy. A structure counts as rearranged, and not as a site, if an atom of the slab has left its place, or if the adatom lies over 2 Å below where it would touch the slab from above (by covalent radii).", "doubts": ["Some of these results are doubtful; see the notes after them."], "energies_eV": {"barrier for hopping, in the easiest direction": {"PBEsol": 0.1, "r²SCAN+rVV10": 0.121, "RPBE": 0.097}, "barrier for hopping, in any other direction": {"PBEsol": 0.96, "r²SCAN+rVV10": 1.057, "RPBE": 0.863}, "adsorption energy": {"PBEsol": -6.953, "r²SCAN+rVV10": -6.055, "RPBE": -5.788}}, "agreement_between_methods": ["The barrier for hopping spans 0.024 eV among these 3 methods, or 23% of their mean size.", "The adsorption energy spans 1.165 eV among these 3 methods, or 19% of their mean size.", "They agree on the sign of each energy that more than one of them gives."], "rates_per_second": {"about": "At 25, 100, 250 and 400 °C, for crossing one copy of that saddle from the site that its barrier counts from, by transition-state theory with no tunnelling or recrossing. Every method takes PBEsol's prefactors, which treat the adatom alone, on a held slab, as a quantum harmonic oscillator. The prefactors haven't been checked against measurements, and an error of 0.1 eV in a barrier changes a rate 49-fold at 25 °C and 5.6-fold at 400 °C.", "hopping, in the easiest direction": {"prefactor": "3.8e12, 3.8e12, 3.8e12, 3.8e12 (from vibrations of 2.3, 3.6 and 8.4 THz at the site, and 2.0 and 9.0 THz across the saddle)", "note": "The barrier is under 3 kT from 250 °C in PBEsol, r²SCAN+rVV10 and RPBE. The motion is then no longer by separate hops, and the rate is only a scale.", "PBEsol": "7.8e10, 1.7e11, 4.1e11, 6.8e11", "r²SCAN+rVV10": "3.4e10, 8.8e10, 2.6e11, 4.7e11", "RPBE": "8.7e10, 1.9e11, 4.4e11, 7.1e11", "fastest_over_slowest": "2.5, 2.1, 1.7, 1.5"}, "hopping, in any other direction": {"prefactor": "1.9e12, 1.9e12, 1.9e12, 1.9e12 (from vibrations of 2.3, 3.6 and 8.4 THz at the site, and 4.1 and 8.9 THz across the saddle)", "PBEsol": "1.1e-4, 2.0e-1, 1.1e3, 1.2e5", "r²SCAN+rVV10": "2.6e-6, 1.0e-2, 1.2e2, 2.3e4", "RPBE": "4.9e-3, 4.2e0, 9.2e3, 6.6e5", "fastest_over_slowest": "1.9e3, 4.2e2, 74, 28"}}, "routes_in_PBEsol": {"barrier for hopping, in the easiest direction": "The route runs along the close-packed rows. On the corrected potential the route has 2 moves, of 1.4 and 1.3 Å, and advances by (2.7, 0.0) Å.", "barrier for hopping, in any other direction": "The route runs across the close-packed rows. On the corrected potential the route has 4 moves, of 1.3, 2.2, 2.1 and 1.3 Å, and advances by (0.0, -4.2) Å."}, "sites_and_saddles_in_PBEsol": {"lowest site": {"place": "a long bridge, in the trough", "nearest_neighbours_A": "2 Ru at 2.43, 1 Ru at 2.51, 1 Ru at 2.53", "height_over_the_clean_slab's_outermost_atom_A": 1.35, "most_displaced_atom_of_the_slab": "Ru, by 0.05 Å", "adatom's_Bader_charge_e": 1.09, "adatom's_Hirshfeld_moment_muB": 0.0, "change_in_the_work_function_eV": -0.65, "atoms_around_the_adatom_A": "Ti 0.00 0.00 0.00; Ru 1.39 -0.01 -1.99; Ru -1.40 -0.01 -1.99; Ru 0.00 2.13 -1.33; Ru 0.00 -2.15 -1.33; Ru 2.69 2.14 -1.32; Ru -2.69 2.14 -1.32; Ru 2.69 -2.16 -1.32; Ru -2.69 -2.16 -1.32"}, "saddle of the hop in the easiest direction": {"energy_over_the_lowest_site_eV": 0.1, "place": "0.5 Å from a hollow of the trough", "nearest_neighbours_A": "1 Ru at 2.21, 1 Ru at 2.64", "height_over_the_clean_slab's_outermost_atom_A": 1.39, "most_displaced_atom_of_the_slab": "Ru, by 0.11 Å", "adatom's_Bader_charge_e": 1.08, "adatom's_Hirshfeld_moment_muB": 0.0, "change_in_the_work_function_eV": -0.63, "adatom's_rough_share_of_the_motion_along_the_path": 0.96, "atoms_around_the_adatom_A": "Ti 0.00 0.00 0.00; Ru 0.48 0.01 -2.16; Ru -0.88 -2.09 -1.35; Ru -0.88 2.11 -1.35; Ru -2.26 0.01 -2.02; Ru 1.77 -2.12 -1.35; Ru 1.77 2.13 -1.35; Ru 3.14 0.01 -2.03"}, "saddle of the hop in another direction": {"energy_over_the_lowest_site_eV": 0.96, "place": "a short bridge, on a row", "nearest_neighbours_A": "2 Ru at 2.20", "height_over_the_clean_slab's_outermost_atom_A": 1.71, "most_displaced_atom_of_the_slab": "Ru, by 0.08 Å", "adatom's_Bader_charge_e": 0.94, "adatom's_Hirshfeld_moment_muB": 0.0, "change_in_the_work_function_eV": -0.89, "adatom's_rough_share_of_the_motion_along_the_path": 0.99, "atoms_around_the_adatom_A": "Ti 0.00 0.00 0.00; Ru 1.42 0.00 -1.68; Ru -1.42 0.00 -1.68; Ru 0.00 2.13 -2.34; Ru 0.00 -2.13 -2.34; Ru 0.00 0.00 -3.92; Ru 2.71 2.13 -2.37; Ru -2.71 2.13 -2.37; Ru 2.71 -2.13 -2.37; Ru -2.71 -2.13 -2.37"}, "other site 1": {"energy_over_the_lowest_site_eV": 0.084, "place": "a hollow of the trough", "nearest_neighbours_A": "1 Ru at 2.18", "height_over_the_clean_slab's_outermost_atom_A": 1.39, "most_displaced_atom_of_the_slab": "Ru, by 0.14 Å", "adatom's_Bader_charge_e": 1.08, "adatom's_Hirshfeld_moment_muB": 0.0, "change_in_the_work_function_eV": -0.61, "atoms_around_the_adatom_A": "Ti 0.00 0.00 0.00; Ru -0.05 -0.02 -2.18; Ru 1.28 2.08 -1.35; Ru 1.28 -2.11 -1.35; Ru -1.36 2.09 -1.35; Ru -1.36 -2.12 -1.35; Ru 2.66 -0.02 -2.02; Ru -2.74 -0.02 -2.02; Ru -0.04 2.12 -3.60; Ru -0.04 -2.15 -3.60"}}, "clean_surface": {"work_function_eV": {"PBEsol": 4.86, "r²SCAN+rVV10": 4.87, "RPBE": 4.57}, "top_layer's_d_band_centre_from_the_Fermi_level_eV": {"PBEsol": {"Ru": -1.56}}, "largest_Hirshfeld_moment_of_an_atom_muB": {"PBEsol": 0.0, "r²SCAN+rVV10": 0.99, "RPBE": 0.15}}, "free_atom": {"moment_muB": {"PBEsol": 4.0, "r²SCAN+rVV10": 4.0, "RPBE": 3.7}, "note": "Each is that method's lowest state, while the real atom has 2 unpaired electrons (by ASE's table)."}, "notes_on_the_results": {"doubts": ["For the lowest site and clean slab, the program warned in RPBE that it couldn't confirm the electronic state as the lowest.", "The clean slab is magnetic in r²SCAN+rVV10 (up to 0.99 μB on an atom) and RPBE (up to 0.15 μB on an atom), but not in PBEsol. That magnetism may be an error of the functional, which its values then carry."]}, "run_times": ["r²SCAN+rVV10 relaxation of a bulk metal in the DFT code (2 atoms): 12 s on 8 vCPUs (AMD EPYC).", "r²SCAN+rVV10 relaxation of a clean slab (64 atoms): 2,455 s on 16 vCPUs (AMD EPYC).", "PBEsol relaxation of a bulk metal in the DFT code (2 atoms): 8 s on 8 vCPUs (AMD EPYC).", "PBEsol relaxation of a clean slab, 2 runs (64 atoms): 76 to 280 s each on 16 vCPUs (AMD EPYC).", "search for sites and paths on the learned potential PET-MAD-S v1.6.0 (65 atoms): 390 s on 8 vCPUs (AMD EPYC).", "PBEsol single points that steer the search in the DFT code, 4 runs (65 atoms): 114 to 216 s each on 16 vCPUs (AMD EPYC, Intel Xeon).", "search for sites and paths on the learned potential PET-OMAD-S v1.0.0, corrected to the DFT points so far, 4 runs (65 atoms): 91 to 282 s each on 8 vCPUs (AMD EPYC, Intel Xeon).", "PBEsol points that settle a minimum, and its search for lower states, in the DFT code, 3 runs (65 atoms): 331 to 959 s each on 16 vCPUs (AMD EPYC, Intel Xeon).", "PBEsol points that settle a saddle, and its search for lower states, in the DFT code, 2 runs (65 atoms): 381 to 2,001 s each on 16 vCPUs (AMD EPYC, Intel Xeon).", "PBEsol single point of a clean slab, with the search for lower states, in the DFT code (64 atoms): 304 s on 16 vCPUs (AMD EPYC).", "PBEsol states of a free atom in the DFT code (1 atoms): 24 s on 8 vCPUs (AMD EPYC).", "PBEsol single points for the adatom's vibrations in the DFT code, 3 runs (65 atoms): 248 to 501 s each on 16 vCPUs (Intel Xeon, Intel Xeon 6975P-C).", "r²SCAN+rVV10 single point of a clean slab, with the search for lower states, in the DFT code (64 atoms): 448 s on 16 vCPUs (AMD EPYC).", "r²SCAN+rVV10 states of a free atom in the DFT code (1 atoms): 146 s on 8 vCPUs (AMD EPYC).", "r²SCAN+rVV10 points that settle a minimum, and its search for lower states, in the DFT code, 2 runs (65 atoms): 600 to 1,138 s each on 16 vCPUs (AMD EPYC).", "r²SCAN+rVV10 points that settle a saddle, and its search for lower states, in the DFT code, 2 runs (65 atoms): 986 to 2,714 s each on 16 vCPUs (AMD EPYC).", "RPBE relaxation of a bulk metal in the DFT code (2 atoms): 8 s on 8 vCPUs (AMD EPYC).", "RPBE relaxation of a clean slab, 2 runs (64 atoms): 275 to 700 s each on 16 vCPUs (AMD EPYC).", "RPBE single point of a clean slab, with the search for lower states, in the DFT code (64 atoms): 971 s on 16 vCPUs (AMD EPYC).", "RPBE states of a free atom in the DFT code (1 atoms): 65 s on 8 vCPUs (AMD EPYC).", "RPBE points that settle a minimum, and its search for lower states, in the DFT code, 2 runs (65 atoms): 2,204 to 2,483 s each on 16 vCPUs (Intel Xeon).", "RPBE points that settle a saddle, and its search for lower states, in the DFT code, 2 runs (65 atoms): 1,216 to 4,033 s each on 16 vCPUs (AMD EPYC)."]}